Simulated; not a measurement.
{"formula": "BaLa2VO5", "space_group": "Immm", "property": "orbital make-up of the electronic states", "method": {"name": "r²SCAN+U (U = 1 eV on V), with Löwdin's projections of the states", "program": "our DFT code", "known_error": "In our tests on eleven compounds of Cr to Ni, VASP's U, which acts on other orbitals than our DFT code's, gave the d states 1 to 9 points more of the valence edge, in one made the lowest empty state another band's, and moved the d states' centre up by up to 0.4 eV and the anion's p down by up to 0.6 in the five where those were compared, while another choice of orbitals often changes a share by 10 to 60% of itself."}, "notes": ["Our DFT code projects the states on free atoms' orbitals, made orthogonal by Löwdin's method, and our own script averages over energy, so counts and shares are approximate.", "A shell's centre is the mean energy of the middle 80% of its filled states, over all its element's atoms, and its marks are the means around their 10% and 90% points. Its count includes its share of the bonds, so a formally empty shell has one too.", "What a shell has below the lowest energy that is counted, as in the 2s bands of N, O and F, is left out, so its count can be short.", "Energies are from the valence-band top, and states are counted down to −12 eV, or −17 for Ba 5p. A shell may have gaps between its marks, so its centre is a mean and needn't be a level. Weight in a distant band can pull a mark far out, and the centre too.", "The U lowers the filled states of the shell that it acts on and raises the empty ones, so these figures depend on its size.", "The shares of the highest filled and the lowest empty state are means over any states that are degenerate with them. Those within 0.3 eV can differ, since a flatter band nearby can outweigh that state.", "The rest of the states lies in shells that aren't named, such as most elements' outer s, or in no orbital, as between the atoms. Most metals' empty p shells aren't projected on, so their neighbours' counts and shares take in part of that weight.", "The empty d shell of Ba is projected on for the shares, and not for the counts.", "The d shells of Ba and La are wide enough to take in part of the neighbours' states, so their weight in the filled states can be too high.", "The f shell of La is empty in the free atom, so its count is mixed in from other states, and its weight in the filled states depends much on the projection.", "r²SCAN puts the empty f levels of La too low, so their share of the lowest empty states can be too high.", "These states are calculated without spin–orbit coupling, which would split Ba 5p.", "The remaining notes are on the crystal's structure and ground state.", "In our tests on oxides, the gap in r²SCAN with a U missed measured ones by 0.5 eV on average, and was about as often too wide as too narrow.", "r²SCAN+U can choose the wrong magnetic order, or give one to a crystal that really has none."], "caution": "The crystal's structure or ground state is in some doubt; see the notes after the results.", "values": {"filled_shells": {"Ba 5p": {"electrons_per_atom": 5.9, "centre_eV": -14.24, "lower_mark_eV": -14.4, "upper_mark_eV": -14.0}, "La 5d": {"electrons_per_atom": 1.3, "centre_eV": -4.79, "lower_mark_eV": -5.7, "upper_mark_eV": -2.8}, "La 4f": {"electrons_per_atom": 0.2, "centre_eV": -3.86, "lower_mark_eV": -5.2, "upper_mark_eV": -1.2}, "V 3d": {"electrons_per_atom": 3.4, "centre_eV": -1.5, "lower_mark_eV": -5.3, "upper_mark_eV": -0.1}, "O 2p": {"electrons_per_atom": 4.9, "centre_eV": -4.38, "lower_mark_eV": -5.6, "upper_mark_eV": -3.4}}, "shares_within_0.3_eV_of_the_valence_band_top_percent": {"V 3d": 79, "O 2p": 13, "La 5d": 3, "Ba 5d": 2, "La 4f": 2, "the rest": 1}, "shares_within_0.3_eV_of_the_conduction_band_bottom_percent": {"Ba 5d": 37, "La 5d": 35, "O 2p": 10, "V 3d": 9, "La 4f": 6, "the rest": 4}, "shares_of_the_highest_filled_state_percent": {"V 3d": 80, "O 2p": 14, "Ba 5d": 2, "La 5d": 2, "the rest": 2}, "shares_of_the_lowest_empty_state_percent": {"Ba 5d": 42, "La 5d": 29, "V 3d": 11, "O 2p": 8, "La 4f": 6, "the rest": 4}}, "structure": {"cell": {"a": 3.982, "b": 6.013, "c": 11.776}, "sites": [["Ba", "2a", 0, 0, 0], ["La", "4j", 0.5, 0, 0.2957], ["V", "2c", 0.5, 0.5, 0], ["O", "2d", 0.5, 0, 0.5], ["O", "8l", 0, 0.2391, 0.3593]], "relaxed_in": "r²SCAN+U (U = 1 eV on V)", "starting_structure": "a calculated one from the Open Quantum Materials Database"}, "ground_state": {"method": "r²SCAN+U", "program": "our DFT code", "energy_above_hull_meV_per_atom": 24, "magnetic_order": "antiferromagnetic"}, "notes_on_the_results": {"notes": ["The highest energy at which Ba 5p holds most of the states is −13.91 eV, and the next band begins 7.25 eV above that.", "The remaining notes are on the crystal's structure and ground state.", "The lowest calculated mixture of competing phases rests on the fitted energy of V, with which that metal's compounds are usually off by 0.1 eV for each of its atoms, and seldom by over 0.3. Alloys and other metal-rich compounds of V are left out in r²SCAN+U, and one of them might lower the mixture.", "The electrons with a U may settle in several states, and this is the lowest that a search found in this cell."]}, "run_times": {"this_property": ["Our DFT code, r²SCAN+U single point with density of states, 2 runs (18 atoms, 5×5×5 k-mesh, 900-point k-mesh for the density of states, spin-polarised): 65 to 69 s each on 16 vCPUs (AMD EPYC).", "Of these, the runs added for the analysis of the shells (methods run: r²SCAN+U) used 17 vCPU-minutes.", "Of these, the runs added for the analysis of the band edges (methods run: r²SCAN+U) used 18 vCPU-minutes.", "A calculation may also rest on runs that weren't added for it."]}}